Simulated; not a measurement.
{"material": "amorphous SiO₂/largely crystalline HfO₂ with an oxide layer of 50% Be and 50% Nb", "family": "dipole layers between amorphous silica and largely crystalline hafnia", "design": {"dopant": "Nb", "codopant": "Be", "share": 50}, "added_cations_1e14_per_cm2": {"Be": 3.63, "Nb": 3.63}, "method": "Learned potentials made this structure. NEP89 quenched the two films, and PET-MAD relaxed them, and then, with every mass set to 25 u, melted the middle of the stack at 5000 K, held it at 3200 K for 4.5 ps, cooled it to 1400 K in 9 ps and then to 100 K, and relaxed it. r²SCAN at 500 eV (PAW, Γ point, dipole correction) then relaxed it for up to 12 steps, towards 0.12 eV/Å. Atoms tagged 0 stayed where the potentials put them, and those tagged 2 moved as one body. The undoped stacks' and crystalline oxides' values were calculated beforehand in the DFT code, with the same PAW files. A threshold shift is the vacuum step of a blank, which is the same stack with a layer of HfO₂, less this stack's.", "check_against_measurements": "This method missed its check: for six elements, differences between mean shifts were 0.32 V off, where 0.25 was allowed and predicting no change gives 0.44. That supports a large change's direction, and not its size. The other quantities are unchecked. No measured shift was compared for Be. No measured shift was compared for Nb.", "limits": "There is no silicon channel, gate metal or fixed charge, and the layer was put at the interface by hand. The potentials have no explicit long-range electrostatics. PET-MAD's energies favour large dipoles more than r²SCAN's do, so it probably exaggerates differences between layers. The slab's free faces can set its gap. The melt's height is fixed by an assumed volume for each oxide, which the added thickness mostly repeats.", "note": "This is one small glass. Its step scatters from glass to glass by 0.6 to 1.2 V, depending on the layer, so only the mean of many is a prediction. A state's shares are as the DFT code divides it among the atoms, and another division would give other shares.", "zero_of_the_shifts": "The blank only adds HfO₂ to HfO₂, which should shift nothing, yet its vacuum step lies 0.26 ± 0.05 V from that of the stack with no layer, for an unknown cause. So the zero of these shifts is unsure by about that much, and those from the blank were mostly more negative than the measured ones. This layer's mean shift is negative from the blank and positive from the stack with no layer, so the calculation doesn't show which way it moves a threshold.", "threshold_shift_of_all_cells_V": {"mean": -0.103, "standard_error": 0.074, "cells": 126, "mean_from_the_stack_with_no_layer": 0.166}, "r2SCAN": {"vacuum_step_hafnia_less_silica_eV": -2.305, "slab_gap_eV": 3.791, "highest_filled_state_shares": {"O": 0.95, "Si": 0.03, "Hf": 0.0, "Nb": 0.0, "Be": 0.02}, "lowest_empty_state_shares": {"O": 0.31, "Si": 0.0, "Hf": 0.06, "Nb": 0.62, "Be": 0.0}, "threshold_shift_V": 0.48, "largest_force_left_eV_per_angstrom": 0.054, "dopants": {"Be": {"effective_coordination_number": 3.09, "oxygen_bond_angstrom": 1.583, "share_of_its_oxygens_on_Si": 0.18, "share_of_its_oxygens_on_Hf": 0.64}, "Nb": {"effective_coordination_number": 4.4, "oxygen_bond_angstrom": 1.894, "share_of_its_oxygens_on_Si": 0.06, "share_of_its_oxygens_on_Hf": 0.62}}, "Si_O_Si_bridges": 46, "oxygens_on_one_Si": 4, "O_O_bonds": 0}, "structure_from_the_learned_potentials": {"cell_angstrom": [10.5, 10.5, 29.0], "elements": "O Si O O O O O O Si Si O O O Si O O O Si O O Si O O O Si Si O Si Si Si Si O O O O O O Si Si O Si O Si O O O O O Si Si O O O Si O O O Si O O Si O Si O O Si Si O O O O O Hf O O O Hf O O O O O O O O O Hf O Hf O O O O O O O Hf O O O O O Hf O Hf O O O Hf O Hf Hf Hf O O O Hf O Hf Hf O O O Hf Hf O Hf O Hf O O Hf O O O Hf O Hf Hf Hf O Hf O O Nb O Be Nb O O Be O Nb Be O O O O O O Be O O Nb O O", "tags": "1100001100011111010100011011000110001000100101011100010010010101011010002121112222112222121221221112211112122222121211112112212221221111121221111111111111111111111111", "positions_angstrom": [[9.183, 5.372, 15.147], [0.645, 1.361, 9.501], [7.84, 9.416, 5.856], [8.157, 5.403, 7.646], [1.144, 0.239, 6.103], [3.814, 4.537, 5.844], [7.233, 8.868, 10.402], [6.593, 0.89, 9.961], [5.002, 1.686, 6.379], [2.759, 5.348, 6.806], [5.724, 2.92, 5.633], [4.087, 0.708, 11.714], [4.757, 9.338, 10.181], [4.451, 9.654, 11.733], [7.436, 4.977, 11.729], [6.29, 7.141, 12.277], [7.448, 3.324, 9.154], [9.034, 5.22, 11.523], [1.737, 1.59, 8.225], [3.217, 8.801, 12.326], [8.158, 5.497, 6.018], [0.932, 2.723, 5.905], [3.029, 6.828, 6.225], [9.326, 5.047, 9.955], [9.863, 8.218, 11.971], [9.995, 9.21, 8.909], [10.017, 8.65, 10.422], [2.574, 1.248, 11.834], [6.322, 9.556, 6.422], [4.019, 7.942, 6.841], [8.679, 4.283, 8.696], [5.537, 5.877, 10.07], [9.637, 6.622, 12.005], [1.177, 5.092, 6.705], [6.14, 9.698, 8.04], [0.122, 8.522, 5.86], [2.0, 0.491, 13.164], [4.744, 5.787, 8.703], [5.435, 4.437, 6.087], [9.903, 0.354, 8.958], [6.001, 5.706, 11.602], [5.652, 0.36, 5.762], [0.051, 3.935, 6.483], [4.795, 4.817, 12.226], [9.838, 3.474, 7.878], [5.076, 3.061, 10.248], [8.956, 8.503, 7.896], [1.697, 0.703, 10.593], [2.025, 9.348, 13.33], [6.167, 2.318, 9.298], [4.578, 7.365, 8.277], [5.369, 8.294, 6.009], [9.338, 4.465, 5.529], [7.006, 8.582, 12.004], [8.583, 6.984, 5.618], [2.973, 9.179, 6.75], [10.471, 2.499, 10.436], [1.333, 9.26, 6.707], [5.412, 1.902, 7.924], [2.98, 2.84, 11.918], [9.041, 8.372, 6.274], [5.856, 9.576, 12.562], [1.845, 1.586, 6.606], [8.476, 8.791, 12.64], [5.596, 4.886, 7.65], [4.568, 3.253, 11.78], [6.196, 9.844, 9.613], [3.397, 1.702, 6.196], [0.628, 8.67, 12.864], [3.217, 5.222, 8.389], [0.969, 8.95, 8.264], [6.674, 5.241, 5.389], [6.456, 7.698, 23.185], [7.586, 0.624, 14.286], [10.412, 5.959, 23.558], [10.493, 5.846, 17.885], [3.804, 10.306, 15.853], [3.868, 2.001, 19.807], [2.354, 9.455, 23.605], [5.159, 9.447, 23.555], [2.672, 4.2, 21.781], [10.453, 4.211, 21.595], [4.142, 9.425, 19.991], [4.335, 6.103, 14.918], [2.355, 5.95, 23.599], [7.928, 0.701, 21.794], [6.454, 0.698, 23.182], [7.6, 9.452, 23.611], [10.401, 4.384, 19.432], [10.459, 0.702, 21.598], [6.657, 6.296, 19.576], [10.404, 2.463, 23.549], [2.678, 0.7, 21.79], [8.301, 4.279, 18.096], [5.209, 7.692, 21.596], [7.931, 7.705, 21.8], [0.338, 9.898, 17.268], [1.215, 6.02, 19.956], [1.257, 8.256, 18.23], [5.202, 4.197, 21.589], [2.348, 2.454, 23.6], [6.703, 9.366, 19.125], [2.432, 1.764, 18.407], [9.448, 9.441, 19.988], [8.505, 2.05, 17.887], [10.461, 7.716, 21.605], [10.197, 10.149, 15.376], [7.925, 4.206, 21.788], [3.793, 5.949, 22.072], [7.596, 2.452, 23.6], [9.043, 5.955, 22.084], [1.205, 4.204, 23.178], [2.449, 6.544, 18.47], [5.208, 0.694, 21.594], [4.794, 1.155, 14.952], [5.158, 5.943, 23.55], [5.334, 7.73, 19.522], [1.378, 3.334, 18.768], [10.23, 7.465, 19.459], [8.748, 5.957, 16.899], [5.153, 2.45, 23.547], [5.376, 4.319, 18.254], [9.761, 2.182, 16.312], [1.21, 7.705, 23.188], [1.205, 0.704, 23.183], [0.814, 0.567, 18.956], [3.794, 9.451, 22.077], [7.6, 5.948, 23.609], [9.038, 2.455, 22.075], [6.623, 2.114, 19.04], [10.41, 9.463, 23.569], [3.789, 2.451, 22.07], [2.611, 5.454, 16.892], [5.279, 8.953, 15.507], [8.979, 7.997, 17.889], [5.304, 2.618, 17.261], [10.108, 1.67, 13.102], [6.45, 4.199, 23.177], [5.409, 0.459, 19.537], [9.047, 9.455, 22.089], [2.679, 7.703, 21.793], [6.748, 4.394, 19.581], [9.245, 2.599, 19.849], [9.078, 5.913, 20.07], [3.415, 4.393, 15.544], [9.694, 4.122, 12.53], [10.373, 0.264, 20.082], [5.19, 7.23, 16.075], [5.346, 3.622, 15.427], [2.259, 4.002, 14.352], [9.082, 4.291, 14.081], [8.093, 3.11, 14.298], [9.353, 1.2, 14.692], [10.142, 2.701, 11.922], [7.031, 1.978, 16.495], [6.848, 6.634, 16.519], [4.572, 0.631, 17.691], [3.868, 6.304, 19.895], [2.515, 9.095, 14.84], [4.25, 7.614, 17.712], [8.268, 9.325, 18.62], [2.064, 0.346, 16.846], [8.893, 0.094, 17.853], [6.434, 2.171, 14.408], [5.669, 2.523, 12.745], [3.301, 2.829, 16.857]]}, "structure_after_r2SCAN": {"cell_angstrom": [10.5, 10.5, 29.0], "elements": "O Si O O O O O O Si Si O O O Si O O O Si O O Si O O O Si Si O Si Si Si Si O O O O O O Si Si O Si O Si O O O O O Si Si O O O Si O O O Si O O Si O Si O O Si Si O O O O O Hf O O O Hf O O O O O O O O O Hf O Hf O O O O O O O Hf O O O O O Hf O Hf O O O Hf O Hf Hf Hf O O O Hf O Hf Hf O O O Hf Hf O Hf O Hf O O Hf O O O Hf O Hf Hf Hf O Hf O O Nb O Be Nb O O Be O Nb Be O O O O O O Be O O Nb O O", "tags": "1100001100011111010100011011000110001000100101011100010010010101011010002121112222112222121221221112211112122222121211112112212221221111121221111111111111111111111111", "positions_angstrom": [[8.918, 5.239, 15.074], [0.642, 1.353, 9.495], [7.84, 9.416, 5.856], [8.157, 5.403, 7.646], [1.144, 0.239, 6.103], [3.814, 4.537, 5.844], [7.179, 8.838, 10.399], [6.583, 0.887, 9.971], [5.002, 1.686, 6.379], [2.759, 5.348, 6.806], [5.724, 2.92, 5.633], [4.043, 0.684, 11.719], [4.719, 9.358, 10.14], [4.403, 9.633, 11.691], [7.381, 4.944, 11.751], [6.234, 7.111, 12.291], [7.448, 3.324, 9.154], [8.984, 5.156, 11.544], [1.737, 1.59, 8.225], [3.164, 8.767, 12.253], [8.158, 5.497, 6.018], [0.932, 2.723, 5.905], [3.029, 6.828, 6.225], [9.302, 5.018, 9.98], [9.792, 8.15, 11.931], [9.995, 9.21, 8.909], [9.953, 8.59, 10.393], [2.532, 1.219, 11.83], [6.322, 9.556, 6.422], [4.019, 7.942, 6.841], [8.679, 4.283, 8.696], [5.537, 5.87, 10.067], [9.597, 6.553, 12.028], [1.177, 5.092, 6.705], [6.14, 9.698, 8.04], [0.122, 8.522, 5.86], [1.953, 0.433, 13.154], [4.744, 5.787, 8.703], [5.435, 4.437, 6.087], [9.903, 0.354, 8.958], [5.954, 5.682, 11.602], [5.652, 0.36, 5.762], [0.051, 3.935, 6.483], [4.732, 4.8, 12.202], [9.838, 3.474, 7.878], [5.065, 3.056, 10.234], [8.956, 8.503, 7.896], [1.675, 0.664, 10.583], [1.954, 9.277, 13.243], [6.169, 2.314, 9.292], [4.578, 7.365, 8.277], [5.369, 8.294, 6.009], [9.338, 4.465, 5.529], [6.946, 8.548, 11.993], [8.583, 6.984, 5.618], [2.973, 9.179, 6.75], [10.455, 2.464, 10.452], [1.333, 9.26, 6.707], [5.412, 1.902, 7.924], [2.933, 2.812, 11.881], [9.041, 8.372, 6.274], [5.793, 9.541, 12.538], [1.845, 1.586, 6.606], [8.422, 8.732, 12.623], [5.596, 4.886, 7.65], [4.512, 3.239, 11.744], [6.176, 9.846, 9.606], [3.397, 1.702, 6.196], [0.565, 8.618, 12.783], [3.217, 5.222, 8.389], [0.969, 8.95, 8.264], [6.674, 5.241, 5.389], [6.106, 7.43, 23.119], [7.396, 0.458, 14.285], [10.062, 5.691, 23.492], [10.191, 5.615, 17.832], [3.582, 10.162, 15.782], [3.529, 1.725, 19.744], [2.004, 9.187, 23.539], [4.809, 9.179, 23.488], [2.323, 3.932, 21.715], [10.103, 3.943, 21.529], [3.814, 9.162, 19.923], [4.0, 5.898, 14.872], [2.005, 5.681, 23.533], [7.578, 0.433, 21.728], [6.104, 0.43, 23.115], [7.25, 9.184, 23.545], [10.088, 4.135, 19.365], [10.109, 0.434, 21.532], [6.297, 6.028, 19.64], [10.054, 2.194, 23.483], [2.328, 0.432, 21.724], [8.033, 4.033, 18.005], [4.859, 7.424, 21.53], [7.581, 7.437, 21.734], [0.047, 9.682, 17.205], [0.864, 5.775, 19.906], [0.908, 8.018, 18.173], [4.852, 3.929, 21.523], [1.998, 2.186, 23.534], [6.368, 9.088, 19.054], [2.115, 1.528, 18.336], [9.119, 9.19, 19.917], [8.225, 1.783, 17.826], [10.111, 7.448, 21.539], [9.976, 9.92, 15.298], [7.575, 3.938, 21.722], [3.443, 5.681, 22.006], [7.246, 2.183, 23.534], [8.693, 5.687, 22.018], [0.855, 3.936, 23.112], [2.078, 6.278, 18.385], [4.858, 0.426, 21.528], [4.616, 0.97, 14.86], [4.808, 5.675, 23.484], [4.974, 7.448, 19.456], [1.072, 3.102, 18.7], [9.876, 7.212, 19.398], [8.439, 5.741, 16.832], [4.804, 2.182, 23.481], [5.117, 4.08, 18.262], [9.55, 1.886, 16.316], [0.861, 7.437, 23.122], [0.855, 0.436, 23.117], [0.46, 0.366, 18.893], [3.444, 9.182, 22.011], [7.25, 5.68, 23.543], [8.688, 2.187, 22.009], [6.322, 1.846, 19.009], [10.06, 9.195, 23.503], [3.439, 2.183, 22.004], [2.268, 5.164, 16.824], [5.038, 8.78, 15.525], [8.607, 7.717, 17.84], [5.02, 2.42, 17.248], [9.949, 1.515, 13.055], [6.101, 3.931, 23.111], [5.105, 0.189, 19.476], [8.697, 9.187, 22.023], [2.329, 7.435, 21.727], [6.541, 4.144, 19.546], [8.889, 2.367, 19.798], [8.724, 5.637, 19.995], [3.121, 4.154, 15.477], [9.574, 4.007, 12.543], [10.037, 0.003, 20.019], [4.882, 7.026, 16.006], [5.08, 3.441, 15.415], [1.981, 3.706, 14.29], [8.882, 4.124, 14.04], [7.945, 2.92, 14.317], [9.168, 0.997, 14.621], [10.05, 2.6, 11.92], [6.76, 1.815, 16.463], [6.498, 6.361, 16.512], [4.313, 0.409, 17.629], [3.491, 6.061, 19.824], [2.364, 8.928, 14.751], [3.908, 7.322, 17.63], [7.917, 9.056, 18.52], [1.8, 0.087, 16.814], [8.553, -0.183, 17.77], [6.242, 2.026, 14.41], [5.569, 2.494, 12.743], [3.027, 2.572, 16.787]]}, "run_times": ["melt and quench of 2 cells with the learned potential PET-MAD, 64 runs (166 atoms): 3,505 to 8,430 s each on 4 vCPUs (AMD EPYC).", "r²SCAN relaxation, 128 runs (166 atoms): 115 to 928 s each on 16 vCPUs (AMD EPYC, Intel Xeon).", "HSE06 single point, 4 runs (166 atoms): 408 to 660 s each on 16 vCPUs (AMD EPYC, Intel Xeon)."]}